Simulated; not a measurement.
{"formula": "SrCa2FeH8", "space_group": "P-3m1", "property": "Mössbauer parameters", "of": {"nucleus": "57Fe"}, "method": {"name": "r²SCAN", "program": "dft", "known_error": "In our tests its isomer shifts missed 37 measured ones by 0.07 mm/s on average, and its splittings were typically a quarter off, but far more in FeSi, FeP and FeSe and where d orbitals are nearly degenerate."}, "notes": ["The parameters are for atoms at rest. Velocities are for the γ ray of 14.41 keV. The splitting has the sign of eQVzz, for the excited level's tabulated quadrupole moment Q of +160 mb (Stone, IAEA, INDC(NDS)-0833, 2021).", "The isomer shift is against α-iron, at room temperature, from the density at the nucleus by a straight line that is fitted to the measured shifts of 37 sites.", "The remaining notes are on the crystal's structure and ground state.", "The gap in r²SCAN is typically 20 to 30% too narrow, by our tests."], "structure": {"cell": {"a": 4.827, "c": 6.814}, "sites": [["Sr", "1a", 0, 0, 0], ["Ca", "2d", "1/3", "2/3", 0.3641], ["Fe", "1b", 0, 0, 0.5], ["H", "2d", "1/3", "2/3", 0.0413], ["H", "6i", 0.1536, 0.8464, 0.639]], "relaxed_in": "r²SCAN", "starting_structure": "a calculated one from the Alexandria database"}, "values": {"sites": {"Fe": {"isomer_shift_mm_per_s": -0.01, "quadrupole_splitting_mm_per_s": 0.33, "Vzz_1e21_V_per_m2": 1.97, "asymmetry": 0, "Vzz_axis": "along c"}}}, "ground_state": {"method": "r²SCAN", "program": "dft", "energy_above_hull_meV_per_atom": 62, "magnetic_order": "none"}, "notes_on_the_results": {"notes": ["By Löwdin's projections, Fe's d orbitals hold 7.09 electrons, and dxy + dx²−y² − (dxz + dyz)/2 − dz² is +0.05, with z along the axis of Vzz. These counts move charge from anions to cations, so they compare only between sites with like neighbours, and to about 0.03 electron. A positive imbalance makes Vzz more positive, but uneven p orbitals, which aren't counted, often outweigh it."]}, "run_times": {"this_property": ["r²SCAN single point with electric field gradients (12 atoms, 288 k-points): 7 s on 4 vCPUs (Intel Xeon).", "r²SCAN single point (12 atoms, 288 k-points): 10 s on 4 vCPUs (Intel Xeon).", "Together these used 68 vCPU-seconds."]}}